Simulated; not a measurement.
{"material": "amorphous Ti₀.₉Ta₀.₁O₁.₇₆N₀.₂ on GaN", "family": "amorphous insulators on GaN and silicon carbide", "design": {"channel": "GaN", "host": "Ti", "guest": "Ta", "share": 0.1, "nitrogen": 0.1}, "what": "one periodic stack of amorphous Ti₀.₉Ta₀.₁O₁.₇₆N₀.₂ and GaN(0001), with two interfaces", "formula": "Ga120Ta4Ti33H18N128O73", "method": "Quenched from the melt with the learned potential PET-MAD, and partly relaxed in r²SCAN with the channel's inner planes held. The barriers use this stack's line-up, HSE06 edges for the channel, and dielectric-dependent PBE0 edges for the vibrating glass. The channel is two mirrored halves, whose backs are capped with hydrogen and face each other across a gap.", "check_against_measurements": {"summary": "Barriers for holes were compared with 18 photoemission values from three groups, mostly of simple oxides on GaN. A change of insulator within one group's values was 0.63 eV off, against 1.03 eV for predicting no change, but among the metal oxides alone it was hardly better than predicting no change. Barriers for electrons failed the same check (1.6 eV off, no better than no change), and oxynitrides, the interface's own dipole and the other properties are unchecked.", "properties": {"barrier for holes": {"bar": "missed, with an error in a change of 0.63 eV, where 0.5 was allowed and predicting no change gives 1.03", "least_change_taken_as_resolved": "0.65 eV"}}, "failed": {"barrier for electrons": "an error in a change of 1.63 eV, against a bar of 0.50 and 1.60 for predicting no change"}}, "known_limit": "Against 12 measured cases on GaN and SiC, ten of this method's conduction edges were within about 0.8 eV, as often high as low. MgO's was about 3 eV too low, and that of an oxide of Al and Ti 1.5 eV too high. So a change in the barrier for electrons between insulators was no better than predicting none.", "caveats": ["By our own rule, a cell is partly crystallised if its cations' strongest Bragg peak is over half a perfect crystal's. Glassy ones have 0.15 to 0.4 of it, and some lie between.", "The hybrid's gaps of these glasses can miss those of real films by about 2 eV either way. Silica's is 9.9 eV against a measured 8.9 (Afanas'ev and Stesmans, 2000), and MgO's barriers on GaN are 2.3 eV for holes and 0.1 for electrons, against a measured 1.2 and 2.8 (Supardan and colleagues, 2019)."], "against_photoemission": "This very pair wasn't compared. In the check's TiO₂ on GaN, the insulator's conduction edge over the channel's valence edge is 0.53 eV above one group's measured value, and the barrier for holes is 0.34 eV above one group's measured value. Nitrogen moves the valence edge, and this design may miss by another amount.", "quench_ps": 14.1, "partly_crystallised": false, "strongest_bragg_peak_of_the_cations": 0.286, "barriers_ev": {"electrons": 0.482, "holes": 0.382}, "r2scan_gap_at_one_k_point_ev": 1.835, "largest_force_left_ev_angstrom": 0.061, "structure_from_learned_potential": {"lattice_angstrom": [[9.567, 5.524, 0.0], [-9.567, 5.524, 0.0], [0.0, 0.0, 45.806]], "sites_fractional": [["Ga", 0.0007, 0.5052, 0.6122], ["Ga", 0.167, 0.8347, 0.611], ["Ga", 0.0039, 0.0005, 0.6103], ["Ga", 0.1634, 0.3292, 0.6139], ["Ga", 0.334, 0.6649, 0.6117], ["Ga", 0.3318, 0.1687, 0.6156], ["Ga", 0.5035, 0.5015, 0.6122], ["Ga", 0.6713, 0.8364, 0.6122], ["Ga", 0.501, 0.0038, 0.6114], ["Ga", 0.6677, 0.3342, 0.6124], ["Ga", 0.8334, 0.668, 0.6137], ["Ga", 0.8338, 0.1691, 0.6109], ["N", 0.1701, 0.6692, 0.5974], ["N", 0.3333, 0.0043, 0.5988], ["N", 0.1696, 0.1685, 0.5982], ["N", 0.3322, 0.496, 0.5996], ["N", 0.5019, 0.8348, 0.5995], ["N", 0.4981, 0.3303, 0.5992], ["N", 0.6672, 0.6689, 0.5978], ["N", 0.8376, 0.0043, 0.5978], ["N", 0.6667, 0.1689, 0.5972], ["N", 0.8327, 0.5015, 0.5984], ["N", 0.9995, 0.8309, 0.5976], ["N", 0.0025, 0.3379, 0.5992], ["Ga", 0.1671, 0.667, 0.5555], ["Ga", 0.3332, 0.0014, 0.5562], ["Ga", 0.168, 0.1673, 0.556], ["Ga", 0.3331, 0.4988, 0.5564], ["Ga", 0.5005, 0.8336, 0.5562], ["Ga", 0.4992, 0.332, 0.5565], ["Ga", 0.6671, 0.6669, 0.5558], ["Ga", 0.8338, 0.0005, 0.5555], ["Ga", 0.6666, 0.1674, 0.5553], ["Ga", 0.8331, 0.5004, 0.5561], ["Ga", 0.9995, 0.8322, 0.5555], ["Ga", 0.0009, 0.3343, 0.5562], ["N", 0.0, 0.5, 0.5419], ["N", 0.1667, 0.8333, 0.5419], ["N", 0.0, 0.0, 0.5419], ["N", 0.1667, 0.3333, 0.5419], ["N", 0.3333, 0.6667, 0.5419], ["N", 0.3333, 0.1667, 0.5419], ["N", 0.5, 0.5, 0.5419], ["N", 0.6667, 0.8333, 0.5419], ["N", 0.5, 0.0, 0.5419], ["N", 0.6667, 0.3333, 0.5419], ["N", 0.8333, 0.6667, 0.5419], ["N", 0.8333, 0.1667, 0.5419], ["Ga", 0.0, 0.5, 0.4991], ["Ga", 0.1667, 0.8333, 0.4991], ["Ga", 0.0, 0.0, 0.4991], ["Ga", 0.1667, 0.3333, 0.4991], ["Ga", 0.3333, 0.6667, 0.4991], ["Ga", 0.3333, 0.1667, 0.4991], ["Ga", 0.5, 0.5, 0.4991], ["Ga", 0.6667, 0.8333, 0.4991], ["Ga", 0.5, 0.0, 0.4991], ["Ga", 0.6667, 0.3333, 0.4991], ["Ga", 0.8333, 0.6667, 0.4991], ["Ga", 0.8333, 0.1667, 0.4991], ["N", 0.1667, 0.6667, 0.4852], ["N", 0.3333, 1.0, 0.4852], ["N", 0.1667, 0.1667, 0.4852], ["N", 0.3333, 0.5, 0.4852], ["N", 0.5, 0.8333, 0.4852], ["N", 0.5, 0.3333, 0.4852], ["N", 0.6667, 0.6667, 0.4852], ["N", 0.8333, 1.0, 0.4852], ["N", 0.6667, 0.1667, 0.4852], ["N", 0.8333, 0.5, 0.4852], ["N", 0.0, 0.8333, 0.4852], ["N", 1.0, 0.3333, 0.4852], ["Ga", 0.1667, 0.6667, 0.4424], ["Ga", 0.3333, 1.0, 0.4424], ["Ga", 0.1667, 0.1667, 0.4424], ["Ga", 0.3333, 0.5, 0.4424], ["Ga", 0.5, 0.8333, 0.4424], ["Ga", 0.5, 0.3333, 0.4424], ["Ga", 0.6667, 0.6667, 0.4424], ["Ga", 0.8333, 1.0, 0.4424], ["Ga", 0.6667, 0.1667, 0.4424], ["Ga", 0.8333, 0.5, 0.4424], ["Ga", 0.0, 0.8333, 0.4424], ["Ga", 1.0, 0.3333, 0.4424], ["N", 0.0, 0.5, 0.4285], ["N", 0.1667, 0.8333, 0.4285], ["N", 0.0, 0.0, 0.4285], ["N", 0.1667, 0.3333, 0.4285], ["N", 0.3333, 0.6667, 0.4285], ["N", 0.3333, 0.1667, 0.4285], ["N", 0.5, 0.5, 0.4285], ["N", 0.6667, 0.8333, 0.4285], ["N", 0.5, 0.0, 0.4285], ["N", 0.6667, 0.3333, 0.4285], ["N", 0.8333, 0.6667, 0.4285], ["N", 0.8333, 0.1667, 0.4285], ["Ga", 0.0, 0.5, 0.3857], ["Ga", 0.1667, 0.8333, 0.3857], ["Ga", 0.0, 0.0, 0.3857], ["Ga", 0.1667, 0.3333, 0.3857], ["Ga", 0.3333, 0.6667, 0.3857], ["Ga", 0.3333, 0.1667, 0.3857], ["Ga", 0.5, 0.5, 0.3857], ["Ga", 0.6667, 0.8333, 0.3857], ["Ga", 0.5, 0.0, 0.3857], ["Ga", 0.6667, 0.3333, 0.3857], ["Ga", 0.8333, 0.6667, 0.3857], ["Ga", 0.8333, 0.1667, 0.3857], ["N", 0.1667, 0.6667, 0.3718], ["N", 0.3333, 1.0, 0.3718], ["N", 0.1667, 0.1667, 0.3718], ["N", 0.3333, 0.5, 0.3718], ["N", 0.5, 0.8333, 0.3718], ["N", 0.5, 0.3333, 0.3718], ["N", 0.6667, 0.6667, 0.3718], ["N", 0.8333, 1.0, 0.3718], ["N", 0.6667, 0.1667, 0.3718], ["N", 0.8333, 0.5, 0.3718], ["N", 0.0, 0.8333, 0.3718], ["N", 1.0, 0.3333, 0.3718], ["H", 0.3333, 1.0, 0.3495], ["H", 0.1667, 0.1667, 0.3495], ["H", 0.3333, 0.5, 0.3495], ["H", 0.5, 0.8333, 0.3495], ["H", 0.6667, 0.6667, 0.3495], ["H", 0.6667, 0.1667, 0.3495], ["H", 0.8333, 0.5, 0.3495], ["H", 0.0, 0.8333, 0.3495], ["H", 1.0, 0.3333, 0.3495], ["Ga", 0.0021, 0.5044, 0.0001], ["Ga", 0.1698, 0.8401, 0.0014], ["Ga", 0.9978, 0.0031, 0.0005], ["Ga", 0.1715, 0.3355, 0.9988], ["Ga", 0.3391, 0.6759, 0.0007], ["Ga", 0.3382, 0.1732, 0.0018], ["Ga", 0.4991, 0.5031, 0.9995], ["Ga", 0.6685, 0.8442, 0.9977], ["Ga", 0.4997, 0.0043, 0.0021], ["Ga", 0.6685, 0.3366, 0.0029], ["Ga", 0.8285, 0.6657, 0.0], ["Ga", 0.8338, 0.1718, 0.0008], ["N", 0.1687, 0.6718, 0.0133], ["N", 0.3334, 0.0044, 0.0154], ["N", 0.1669, 0.1673, 0.0138], ["N", 0.3338, 0.5048, 0.0132], ["N", 0.5049, 0.8408, 0.0152], ["N", 0.503, 0.34, 0.0152], ["N", 0.6641, 0.6737, 0.0127], ["N", 0.8338, 0.0054, 0.014], ["N", 0.6673, 0.1696, 0.0149], ["N", 0.8365, 0.5046, 0.0151], ["N", 0.9985, 0.8343, 0.0136], ["N", 0.0053, 0.3371, 0.0132], ["Ga", 0.167, 0.6672, 0.0565], ["Ga", 0.3334, 0.0005, 0.0575], ["Ga", 0.1663, 0.1666, 0.0566], ["Ga", 0.3335, 0.5004, 0.0563], ["Ga", 0.5015, 0.8342, 0.0571], ["Ga", 0.5005, 0.3345, 0.0574], ["Ga", 0.6661, 0.668, 0.0559], ["Ga", 0.8327, 1.0, 0.0566], ["Ga", 0.6669, 0.1668, 0.0574], ["Ga", 0.8344, 0.5012, 0.0572], ["Ga", 0.9995, 0.8332, 0.0566], ["Ga", 0.0013, 0.3338, 0.0563], ["N", 0.0, 0.5, 0.0707], ["N", 0.1667, 0.8333, 0.0707], ["N", 0.0, 0.0, 0.0707], ["N", 0.1667, 0.3333, 0.0707], ["N", 0.3333, 0.6667, 0.0707], ["N", 0.3333, 0.1667, 0.0707], ["N", 0.5, 0.5, 0.0707], ["N", 0.6667, 0.8333, 0.0707], ["N", 0.5, 0.0, 0.0707], ["N", 0.6667, 0.3333, 0.0707], ["N", 0.8333, 0.6667, 0.0707], ["N", 0.8333, 0.1667, 0.0707], ["Ga", 0.0, 0.5, 0.1134], ["Ga", 0.1667, 0.8333, 0.1134], ["Ga", 0.0, 0.0, 0.1134], ["Ga", 0.1667, 0.3333, 0.1134], ["Ga", 0.3333, 0.6667, 0.1134], ["Ga", 0.3333, 0.1667, 0.1134], ["Ga", 0.5, 0.5, 0.1134], ["Ga", 0.6667, 0.8333, 0.1134], ["Ga", 0.5, 0.0, 0.1134], ["Ga", 0.6667, 0.3333, 0.1134], ["Ga", 0.8333, 0.6667, 0.1134], ["Ga", 0.8333, 0.1667, 0.1134], ["N", 0.1667, 0.6667, 0.1274], ["N", 0.3333, 1.0, 0.1274], ["N", 0.1667, 0.1667, 0.1274], ["N", 0.3333, 0.5, 0.1274], ["N", 0.5, 0.8333, 0.1274], ["N", 0.5, 0.3333, 0.1274], ["N", 0.6667, 0.6667, 0.1274], ["N", 0.8333, 1.0, 0.1274], ["N", 0.6667, 0.1667, 0.1274], ["N", 0.8333, 0.5, 0.1274], ["N", 0.0, 0.8333, 0.1274], ["N", 1.0, 0.3333, 0.1274], ["Ga", 0.1667, 0.6667, 0.1701], ["Ga", 0.3333, 1.0, 0.1701], ["Ga", 0.1667, 0.1667, 0.1701], ["Ga", 0.3333, 0.5, 0.1701], ["Ga", 0.5, 0.8333, 0.1701], ["Ga", 0.5, 0.3333, 0.1701], ["Ga", 0.6667, 0.6667, 0.1701], ["Ga", 0.8333, 1.0, 0.1701], ["Ga", 0.6667, 0.1667, 0.1701], ["Ga", 0.8333, 0.5, 0.1701], ["Ga", 0.0, 0.8333, 0.1701], ["Ga", 1.0, 0.3333, 0.1701], ["N", 0.0, 0.5, 0.1841], ["N", 0.1667, 0.8333, 0.1841], ["N", 0.0, 0.0, 0.1841], ["N", 0.1667, 0.3333, 0.1841], ["N", 0.3333, 0.6667, 0.1841], ["N", 0.3333, 0.1667, 0.1841], ["N", 0.5, 0.5, 0.1841], ["N", 0.6667, 0.8333, 0.1841], ["N", 0.5, 0.0, 0.1841], ["N", 0.6667, 0.3333, 0.1841], ["N", 0.8333, 0.6667, 0.1841], ["N", 0.8333, 0.1667, 0.1841], ["Ga", 0.0, 0.5, 0.2268], ["Ga", 0.1667, 0.8333, 0.2268], ["Ga", 0.0, 0.0, 0.2268], ["Ga", 0.1667, 0.3333, 0.2268], ["Ga", 0.3333, 0.6667, 0.2268], ["Ga", 0.3333, 0.1667, 0.2268], ["Ga", 0.5, 0.5, 0.2268], ["Ga", 0.6667, 0.8333, 0.2268], ["Ga", 0.5, 0.0, 0.2268], ["Ga", 0.6667, 0.3333, 0.2268], ["Ga", 0.8333, 0.6667, 0.2268], ["Ga", 0.8333, 0.1667, 0.2268], ["N", 0.1667, 0.6667, 0.2408], ["N", 0.3333, 1.0, 0.2408], ["N", 0.1667, 0.1667, 0.2408], ["N", 0.3333, 0.5, 0.2408], ["N", 0.5, 0.8333, 0.2408], ["N", 0.5, 0.3333, 0.2408], ["N", 0.6667, 0.6667, 0.2408], ["N", 0.8333, 1.0, 0.2408], ["N", 0.6667, 0.1667, 0.2408], ["N", 0.8333, 0.5, 0.2408], ["N", 0.0, 0.8333, 0.2408], ["N", 1.0, 0.3333, 0.2408], ["H", 0.3333, 1.0, 0.263], ["H", 0.1667, 0.1667, 0.263], ["H", 0.3333, 0.5, 0.263], ["H", 0.5, 0.8333, 0.263], ["H", 0.6667, 0.6667, 0.263], ["H", 0.6667, 0.1667, 0.263], ["H", 0.8333, 0.5, 0.263], ["H", 0.0, 0.8333, 0.263], ["H", 1.0, 0.3333, 0.263], ["O", 0.6678, 0.0145, 0.9104], ["Ti", 0.9791, 0.8273, 0.9469], ["O", 0.0385, 0.667, 0.8357], ["O", 0.3144, 0.6437, 0.6522], ["N", 0.822, 0.6762, 0.6548], ["O", 0.0102, 0.8514, 0.9087], ["O", 0.8268, 0.1892, 0.9604], ["O", 0.1712, 0.88, 0.96], ["O", 0.8577, 0.1121, 0.7472], ["O", 0.5941, 0.9403, 0.8514], ["O", 0.8018, 0.3167, 0.7026], ["O", 0.3753, 0.9955, 0.8509], ["Ti", 0.3477, 0.5936, 0.8834], ["Ti", 0.6474, 0.3842, 0.8837], ["O", 0.6136, 0.2048, 0.8757], ["N", 0.1271, 0.0291, 0.8553], ["O", 0.9856, 0.1035, 0.9069], ["O", 0.3294, 0.7277, 0.8538], ["Ta", 0.1877, 0.6726, 0.6723], ["Ti", 0.4874, 0.7863, 0.8311], ["O", 0.9277, 0.408, 0.7575], ["Ti", 0.3392, 0.9918, 0.6767], ["N", 0.6759, 0.509, 0.8548], ["Ti", 0.1488, 0.5929, 0.8392], ["O", 0.263, 0.1248, 0.9149], ["O", 0.8578, 0.8889, 0.7561], ["Ti", 0.9807, 0.2444, 0.8167], ["Ti", 0.1252, 0.1445, 0.6767], ["Ta", 0.6761, 0.1698, 0.6769], ["O", 0.271, 0.5105, 0.7528], ["Ti", 0.4201, 0.58, 0.7827], ["O", 0.3959, 0.2399, 0.8268], ["Ti", 0.9623, 0.9209, 0.8332], ["O", 0.6146, 0.1094, 0.7573], ["O", 0.3344, 0.9037, 0.7463], ["O", 0.5009, 0.1524, 0.6964], ["N", 0.4024, 0.4083, 0.7801], ["O", 0.0364, 0.2426, 0.8542], ["O", 0.3962, 0.2281, 0.7459], ["Ti", 0.2486, 0.314, 0.7527], ["N", 0.789, 0.4619, 0.9128], ["N", 0.8192, 0.6628, 0.9584], ["O", 0.4716, 0.0037, 0.9619], ["N", 0.0851, 0.2842, 0.7802], ["Ta", 0.7651, 0.9477, 0.7227], ["O", 0.8003, 0.1926, 0.8062], ["O", 0.3438, 0.0715, 0.7876], ["O", 0.1197, 0.6527, 0.7823], ["O", 0.5781, 0.6928, 0.8074], ["O", 0.5653, 0.4278, 0.705], ["Ti", 0.6783, 0.4882, 0.941], ["Ti", 0.5169, 0.021, 0.8756], ["O", 0.6953, 0.3539, 0.9627], ["Ti", 0.3452, 0.3277, 0.9358], ["O", 0.8648, 0.5954, 0.7119], ["O", 0.1932, 0.8386, 0.6514], ["Ti", 0.9715, 0.0727, 0.7698], ["Ti", 0.2788, 0.05, 0.8284], ["O", 0.6482, 0.3286, 0.7882], ["O", 0.8027, 0.1785, 0.6497], ["O", 0.1418, 0.1093, 0.7571], ["Ti", 0.2428, 0.0004, 0.747], ["Ti", 0.6737, 0.504, 0.6708], ["O", 0.8511, 0.7366, 0.8167], ["Ti", 0.3328, 0.023, 0.9403], ["Ti", 0.8842, 0.7374, 0.7392], ["O", 0.9146, 0.281, 0.9112], ["Ti", 0.7547, 0.2574, 0.775], ["Ti", 0.4611, 0.2681, 0.789], ["O", 0.0192, 0.9841, 0.6504], ["Ti", 0.495, 0.9244, 0.76], ["Ti", 0.0785, 0.3264, 0.8893], ["O", 0.5254, 0.3893, 0.9113], ["O", 0.6765, 0.3463, 0.6537], ["O", 0.7131, 0.8607, 0.6513], ["O", 0.9443, 0.0325, 0.6977], ["O", 0.5848, 0.8378, 0.7433], ["O", 0.0692, 0.8411, 0.7458], ["O", 0.3248, 0.8416, 0.6938], ["O", 0.5029, 0.6419, 0.8591], ["O", 0.2408, 0.0372, 0.7064], ["Ti", 0.0947, 0.0304, 0.8947], ["O", 0.9961, 0.4937, 0.9598], ["O", 0.9632, 0.9744, 0.9603], ["Ti", 0.9274, 0.477, 0.7193], ["O", 0.1276, 0.2703, 0.6533], ["O", 0.3018, 0.1517, 0.6572], ["O", 0.4988, 0.4727, 0.9591], ["O", 0.7666, 0.7766, 0.7079], ["O", 0.9338, 0.0429, 0.8102], ["O", 0.4334, 0.7244, 0.9093], ["Ti", 0.8239, 0.0749, 0.9295], ["Ti", 0.8465, 0.8464, 0.6693], ["N", 0.1404, 0.5055, 0.8753], ["O", 0.4013, 0.9572, 0.9109], ["O", 0.1076, 0.5624, 0.707], ["O", 0.2497, 0.2846, 0.7097], ["O", 0.6776, 0.0251, 0.6991], ["O", 0.3788, 0.7276, 0.9625], ["O", 0.5316, 0.4944, 0.6512], ["O", 0.373, 0.186, 0.9617], ["O", 0.8565, 0.6315, 0.7702], ["O", 0.8163, 0.8409, 0.861], ["Ta", 0.6862, 0.6701, 0.8418], ["O", 0.0289, 0.432, 0.8164], ["Ti", 0.857, 0.3694, 0.9383], ["Ti", 0.0064, 0.7169, 0.7979], ["Ti", 0.4142, 0.2594, 0.7066], ["O", 0.2868, 0.5686, 0.8078], ["O", 0.4597, 0.8515, 0.7964], ["O", 0.0247, 0.5518, 0.651], ["O", 0.1004, 0.9065, 0.8064], ["Ti", 0.4979, 0.8611, 0.9388], ["O", 0.274, 0.4011, 0.9028], ["Ti", 0.1193, 0.4864, 0.7773], ["O", 0.6684, 0.897, 0.9579], ["O", 0.5044, 0.0379, 0.6513], ["O", 0.2164, 0.3205, 0.9601]]}, "structure_after_r2scan": {"lattice_angstrom": [[9.567, 5.524, 0.0], [-9.567, 5.524, 0.0], [0.0, 0.0, 45.806]], "sites_fractional": [["Ga", 0.0001, 0.5031, 0.6119], ["Ga", 0.1661, 0.8317, 0.6109], ["Ga", 0.0029, 0.9982, 0.6101], ["Ga", 0.1628, 0.3266, 0.6141], ["Ga", 0.3327, 0.662, 0.612], ["Ga", 0.3306, 0.1656, 0.6154], ["Ga", 0.5036, 0.4994, 0.6125], ["Ga", 0.6706, 0.8341, 0.6121], ["Ga", 0.5007, 0.0019, 0.6113], ["Ga", 0.6672, 0.3323, 0.6126], ["Ga", 0.8322, 0.6653, 0.6136], ["Ga", 0.8334, 0.1675, 0.6108], ["N", 0.1699, 0.6671, 0.5973], ["N", 0.3326, 0.0017, 0.5988], ["N", 0.1688, 0.1663, 0.5982], ["N", 0.3321, 0.4938, 0.5999], ["N", 0.5007, 0.8324, 0.5997], ["N", 0.4977, 0.3283, 0.5993], ["N", 0.6665, 0.6667, 0.5978], ["N", 0.8368, 0.0025, 0.5978], ["N", 0.6661, 0.1673, 0.5973], ["N", 0.832, 0.4992, 0.5984], ["N", 0.9991, 0.829, 0.5977], ["N", 0.0025, 0.3359, 0.5991], ["Ga", 0.1671, 0.6669, 0.5555], ["Ga", 0.3331, 0.0012, 0.5562], ["Ga", 0.168, 0.1672, 0.556], ["Ga", 0.3331, 0.4985, 0.5566], ["Ga", 0.5002, 0.8332, 0.5563], ["Ga", 0.4992, 0.3319, 0.5566], ["Ga", 0.667, 0.6666, 0.5559], ["Ga", 0.8338, 0.0004, 0.5555], ["Ga", 0.6665, 0.1674, 0.5554], ["Ga", 0.833, 0.5002, 0.5561], ["Ga", 0.9994, 0.8319, 0.5556], ["Ga", 0.0011, 0.3342, 0.5562], ["N", 0.0, 0.5, 0.5419], ["N", 0.1667, 0.8333, 0.5419], ["N", 0.0, 0.0, 0.5419], ["N", 0.1667, 0.3333, 0.5419], ["N", 0.3333, 0.6667, 0.5419], ["N", 0.3333, 0.1667, 0.5419], ["N", 0.5, 0.5, 0.5419], ["N", 0.6667, 0.8333, 0.5419], ["N", 0.5, 0.0, 0.5419], ["N", 0.6667, 0.3333, 0.5419], ["N", 0.8333, 0.6667, 0.5419], ["N", 0.8333, 0.1667, 0.5419], ["Ga", 0.0, 0.5, 0.4991], ["Ga", 0.1667, 0.8333, 0.4991], ["Ga", 0.0, 0.0, 0.4991], ["Ga", 0.1667, 0.3333, 0.4991], ["Ga", 0.3333, 0.6667, 0.4991], ["Ga", 0.3333, 0.1667, 0.4991], ["Ga", 0.5, 0.5, 0.4991], ["Ga", 0.6667, 0.8333, 0.4991], ["Ga", 0.5, 0.0, 0.4991], ["Ga", 0.6667, 0.3333, 0.4991], ["Ga", 0.8333, 0.6667, 0.4991], ["Ga", 0.8333, 0.1667, 0.4991], ["N", 0.1667, 0.6667, 0.4852], ["N", 0.3333, 1.0, 0.4852], ["N", 0.1667, 0.1667, 0.4852], ["N", 0.3333, 0.5, 0.4852], ["N", 0.5, 0.8333, 0.4852], ["N", 0.5, 0.3333, 0.4852], ["N", 0.6667, 0.6667, 0.4852], ["N", 0.8333, 1.0, 0.4852], ["N", 0.6667, 0.1667, 0.4852], ["N", 0.8333, 0.5, 0.4852], ["N", 0.0, 0.8333, 0.4852], ["N", 1.0, 0.3333, 0.4852], ["Ga", 0.1667, 0.6667, 0.4424], ["Ga", 0.3333, 1.0, 0.4424], ["Ga", 0.1667, 0.1667, 0.4424], ["Ga", 0.3333, 0.5, 0.4424], ["Ga", 0.5, 0.8333, 0.4424], ["Ga", 0.5, 0.3333, 0.4424], ["Ga", 0.6667, 0.6667, 0.4424], ["Ga", 0.8333, 1.0, 0.4424], ["Ga", 0.6667, 0.1667, 0.4424], ["Ga", 0.8333, 0.5, 0.4424], ["Ga", 0.0, 0.8333, 0.4424], ["Ga", 1.0, 0.3333, 0.4424], ["N", 0.0, 0.5, 0.4285], ["N", 0.1667, 0.8333, 0.4285], ["N", 0.0, 0.0, 0.4285], ["N", 0.1667, 0.3333, 0.4285], ["N", 0.3333, 0.6667, 0.4285], ["N", 0.3333, 0.1667, 0.4285], ["N", 0.5, 0.5, 0.4285], ["N", 0.6667, 0.8333, 0.4285], ["N", 0.5, 0.0, 0.4285], ["N", 0.6667, 0.3333, 0.4285], ["N", 0.8333, 0.6667, 0.4285], ["N", 0.8333, 0.1667, 0.4285], ["Ga", 0.0, 0.5, 0.3857], ["Ga", 0.1667, 0.8333, 0.3857], ["Ga", 0.0, 0.0, 0.3857], ["Ga", 0.1667, 0.3333, 0.3857], ["Ga", 0.3333, 0.6667, 0.3857], ["Ga", 0.3333, 0.1667, 0.3857], ["Ga", 0.5, 0.5, 0.3857], ["Ga", 0.6667, 0.8333, 0.3857], ["Ga", 0.5, 0.0, 0.3857], ["Ga", 0.6667, 0.3333, 0.3857], ["Ga", 0.8333, 0.6667, 0.3857], ["Ga", 0.8333, 0.1667, 0.3857], ["N", 0.1667, 0.6667, 0.3718], ["N", 0.3333, 1.0, 0.3718], ["N", 0.1667, 0.1667, 0.3718], ["N", 0.3333, 0.5, 0.3718], ["N", 0.5, 0.8333, 0.3718], ["N", 0.5, 0.3333, 0.3718], ["N", 0.6667, 0.6667, 0.3718], ["N", 0.8333, 1.0, 0.3718], ["N", 0.6667, 0.1667, 0.3718], ["N", 0.8333, 0.5, 0.3718], ["N", 0.0, 0.8333, 0.3718], ["N", 1.0, 0.3333, 0.3718], ["H", 0.3333, 1.0, 0.3495], ["H", 0.1667, 0.1667, 0.3495], ["H", 0.3333, 0.5, 0.3495], ["H", 0.5, 0.8333, 0.3495], ["H", 0.6667, 0.6667, 0.3495], ["H", 0.6667, 0.1667, 0.3495], ["H", 0.8333, 0.5, 0.3495], ["H", 0.0, 0.8333, 0.3495], ["H", 1.0, 0.3333, 0.3495], ["Ga", 0.0002, 0.5006, 0.9997], ["Ga", 0.168, 0.8364, 0.0015], ["Ga", 0.9968, 0.9991, 0.0005], ["Ga", 0.17, 0.3319, 0.9986], ["Ga", 0.3372, 0.6722, 0.0007], ["Ga", 0.3367, 0.1697, 0.0015], ["Ga", 0.4977, 0.4999, 0.999], ["Ga", 0.6668, 0.8415, 0.9974], ["Ga", 0.4981, 0.0016, 0.0014], ["Ga", 0.6672, 0.3337, 0.003], ["Ga", 0.8262, 0.6618, 0.0], ["Ga", 0.8319, 0.1683, 0.0006], ["N", 0.1669, 0.6682, 0.0133], ["N", 0.3322, 0.0015, 0.0153], ["N", 0.166, 0.1643, 0.0139], ["N", 0.3327, 0.5015, 0.0132], ["N", 0.5034, 0.8385, 0.0149], ["N", 0.5016, 0.337, 0.0151], ["N", 0.6622, 0.6709, 0.0126], ["N", 0.8326, 0.0025, 0.0139], ["N", 0.6654, 0.1664, 0.0149], ["N", 0.8353, 0.5012, 0.0151], ["N", 0.9972, 0.8306, 0.0139], ["N", 0.0037, 0.3339, 0.0131], ["Ga", 0.1666, 0.6666, 0.0565], ["Ga", 0.3334, 0.0003, 0.0574], ["Ga", 0.1663, 0.1663, 0.0565], ["Ga", 0.3334, 0.5, 0.0561], ["Ga", 0.5014, 0.8342, 0.0568], ["Ga", 0.5002, 0.3343, 0.0572], ["Ga", 0.6656, 0.6677, 0.0558], ["Ga", 0.8324, 0.9997, 0.0564], ["Ga", 0.6664, 0.1662, 0.0572], ["Ga", 0.8343, 0.5008, 0.0571], ["Ga", 0.9993, 0.8327, 0.0566], ["Ga", 0.001, 0.3334, 0.0561], ["N", 0.0, 0.5, 0.0707], ["N", 0.1667, 0.8333, 0.0707], ["N", 0.0, 0.0, 0.0707], ["N", 0.1667, 0.3333, 0.0707], ["N", 0.3333, 0.6667, 0.0707], ["N", 0.3333, 0.1667, 0.0707], ["N", 0.5, 0.5, 0.0707], ["N", 0.6667, 0.8333, 0.0707], ["N", 0.5, 0.0, 0.0707], ["N", 0.6667, 0.3333, 0.0707], ["N", 0.8333, 0.6667, 0.0707], ["N", 0.8333, 0.1667, 0.0707], ["Ga", 0.0, 0.5, 0.1134], ["Ga", 0.1667, 0.8333, 0.1134], ["Ga", 0.0, 0.0, 0.1134], ["Ga", 0.1667, 0.3333, 0.1134], ["Ga", 0.3333, 0.6667, 0.1134], ["Ga", 0.3333, 0.1667, 0.1134], ["Ga", 0.5, 0.5, 0.1134], ["Ga", 0.6667, 0.8333, 0.1134], ["Ga", 0.5, 0.0, 0.1134], ["Ga", 0.6667, 0.3333, 0.1134], ["Ga", 0.8333, 0.6667, 0.1134], ["Ga", 0.8333, 0.1667, 0.1134], ["N", 0.1667, 0.6667, 0.1274], ["N", 0.3333, 1.0, 0.1274], ["N", 0.1667, 0.1667, 0.1274], ["N", 0.3333, 0.5, 0.1274], ["N", 0.5, 0.8333, 0.1274], ["N", 0.5, 0.3333, 0.1274], ["N", 0.6667, 0.6667, 0.1274], ["N", 0.8333, 1.0, 0.1274], ["N", 0.6667, 0.1667, 0.1274], ["N", 0.8333, 0.5, 0.1274], ["N", 0.0, 0.8333, 0.1274], ["N", 1.0, 0.3333, 0.1274], ["Ga", 0.1667, 0.6667, 0.1701], ["Ga", 0.3333, 1.0, 0.1701], ["Ga", 0.1667, 0.1667, 0.1701], ["Ga", 0.3333, 0.5, 0.1701], ["Ga", 0.5, 0.8333, 0.1701], ["Ga", 0.5, 0.3333, 0.1701], ["Ga", 0.6667, 0.6667, 0.1701], ["Ga", 0.8333, 1.0, 0.1701], ["Ga", 0.6667, 0.1667, 0.1701], ["Ga", 0.8333, 0.5, 0.1701], ["Ga", 0.0, 0.8333, 0.1701], ["Ga", 1.0, 0.3333, 0.1701], ["N", 0.0, 0.5, 0.1841], ["N", 0.1667, 0.8333, 0.1841], ["N", 0.0, 0.0, 0.1841], ["N", 0.1667, 0.3333, 0.1841], ["N", 0.3333, 0.6667, 0.1841], ["N", 0.3333, 0.1667, 0.1841], ["N", 0.5, 0.5, 0.1841], ["N", 0.6667, 0.8333, 0.1841], ["N", 0.5, 0.0, 0.1841], ["N", 0.6667, 0.3333, 0.1841], ["N", 0.8333, 0.6667, 0.1841], ["N", 0.8333, 0.1667, 0.1841], ["Ga", 0.0, 0.5, 0.2268], ["Ga", 0.1667, 0.8333, 0.2268], ["Ga", 0.0, 0.0, 0.2268], ["Ga", 0.1667, 0.3333, 0.2268], ["Ga", 0.3333, 0.6667, 0.2268], ["Ga", 0.3333, 0.1667, 0.2268], ["Ga", 0.5, 0.5, 0.2268], ["Ga", 0.6667, 0.8333, 0.2268], ["Ga", 0.5, 0.0, 0.2268], ["Ga", 0.6667, 0.3333, 0.2268], ["Ga", 0.8333, 0.6667, 0.2268], ["Ga", 0.8333, 0.1667, 0.2268], ["N", 0.1667, 0.6667, 0.2408], ["N", 0.3333, 1.0, 0.2408], ["N", 0.1667, 0.1667, 0.2408], ["N", 0.3333, 0.5, 0.2408], ["N", 0.5, 0.8333, 0.2408], ["N", 0.5, 0.3333, 0.2408], ["N", 0.6667, 0.6667, 0.2408], ["N", 0.8333, 1.0, 0.2408], ["N", 0.6667, 0.1667, 0.2408], ["N", 0.8333, 0.5, 0.2408], ["N", 0.0, 0.8333, 0.2408], ["N", 1.0, 0.3333, 0.2408], ["H", 0.3333, 1.0, 0.263], ["H", 0.1667, 0.1667, 0.263], ["H", 0.3333, 0.5, 0.263], ["H", 0.5, 0.8333, 0.263], ["H", 0.6667, 0.6667, 0.263], ["H", 0.6667, 0.1667, 0.263], ["H", 0.8333, 0.5, 0.263], ["H", 0.0, 0.8333, 0.263], ["H", 1.0, 0.3333, 0.263], ["O", 0.6529, 0.9996, 0.9098], ["Ti", 0.9752, 0.8161, 0.9471], ["O", 0.0187, 0.6454, 0.8397], ["O", 0.3101, 0.6375, 0.6524], ["N", 0.825, 0.671, 0.6548], ["O", 0.0006, 0.8351, 0.9088], ["O", 0.8178, 0.1791, 0.9605], ["O", 0.1663, 0.8678, 0.9601], ["O", 0.8542, 0.0966, 0.7484], ["O", 0.5808, 0.918, 0.8508], ["O", 0.8018, 0.3123, 0.7035], ["O", 0.364, 0.9748, 0.8505], ["Ti", 0.3363, 0.5774, 0.884], ["Ti", 0.6342, 0.362, 0.8841], ["O", 0.6006, 0.1831, 0.8758], ["N", 0.1108, 0.0034, 0.8558], ["O", 0.9653, 0.0781, 0.9076], ["O", 0.3155, 0.7067, 0.8539], ["Ta", 0.1835, 0.6663, 0.6726], ["Ti", 0.4733, 0.7613, 0.8314], ["O", 0.9206, 0.3922, 0.7595], ["Ti", 0.3397, 0.9863, 0.6763], ["N", 0.6598, 0.4806, 0.8545], ["Ti", 0.1316, 0.5745, 0.8399], ["O", 0.2516, 0.1096, 0.915], ["O", 0.8493, 0.8702, 0.7564], ["Ti", 0.9665, 0.22, 0.8193], ["Ti", 0.1242, 0.1378, 0.6764], ["Ta", 0.6782, 0.168, 0.6769], ["O", 0.254, 0.4861, 0.7545], ["Ti", 0.4037, 0.5555, 0.7843], ["O", 0.3787, 0.2179, 0.8276], ["Ti", 0.9454, 0.8929, 0.8342], ["O", 0.6091, 0.0912, 0.7595], ["O", 0.3293, 0.8905, 0.7465], ["O", 0.5017, 0.1474, 0.6963], ["N", 0.39, 0.3849, 0.7802], ["O", 0.031, 0.2205, 0.8562], ["O", 0.3899, 0.2086, 0.7466], ["Ti", 0.2375, 0.2943, 0.753], ["N", 0.7804, 0.4471, 0.9126], ["N", 0.8159, 0.6517, 0.9586], ["O", 0.4665, 0.9954, 0.9614], ["N", 0.0716, 0.2621, 0.7829], ["Ta", 0.7643, 0.9415, 0.722], ["O", 0.7858, 0.1705, 0.8085], ["O", 0.3291, 0.0501, 0.7883], ["O", 0.1148, 0.6318, 0.7892], ["O", 0.5656, 0.6661, 0.8082], ["O", 0.5607, 0.4191, 0.7054], ["Ti", 0.6732, 0.4775, 0.9408], ["Ti", 0.5045, 0.999, 0.8753], ["O", 0.6904, 0.3454, 0.9628], ["Ti", 0.3405, 0.3164, 0.9362], ["O", 0.8484, 0.5803, 0.7111], ["O", 0.1922, 0.8326, 0.6513], ["Ti", 0.9613, 0.0503, 0.7716], ["Ti", 0.2647, 0.0292, 0.8288], ["O", 0.6368, 0.3109, 0.7899], ["O", 0.8043, 0.1779, 0.6496], ["O", 0.1322, 0.0914, 0.7578], ["Ti", 0.238, 0.9875, 0.7464], ["Ti", 0.6755, 0.4999, 0.6716], ["O", 0.8321, 0.7077, 0.8168], ["Ti", 0.3244, 0.0113, 0.9398], ["Ti", 0.8792, 0.7257, 0.7387], ["O", 0.9039, 0.2644, 0.9116], ["Ti", 0.7455, 0.2411, 0.7775], ["Ti", 0.4481, 0.2467, 0.7899], ["O", 0.0176, 0.9795, 0.6501], ["Ti", 0.4884, 0.9051, 0.7601], ["Ti", 0.0711, 0.3117, 0.8905], ["O", 0.5163, 0.3738, 0.9117], ["O", 0.6781, 0.3443, 0.6538], ["O", 0.7139, 0.8542, 0.651], ["O", 0.9457, 0.0282, 0.6978], ["O", 0.5818, 0.831, 0.741], ["O", 0.064, 0.8326, 0.7404], ["O", 0.3242, 0.8358, 0.6936], ["O", 0.4902, 0.621, 0.8598], ["O", 0.2426, 0.0316, 0.7058], ["Ti", 0.0824, 0.0138, 0.895], ["O", 0.9909, 0.4849, 0.9595], ["O", 0.963, 0.9638, 0.9609], ["Ti", 0.9199, 0.4711, 0.7215], ["O", 0.1292, 0.2665, 0.6535], ["O", 0.2997, 0.1448, 0.6567], ["O", 0.4953, 0.4649, 0.959], ["O", 0.7658, 0.7712, 0.7071], ["O", 0.9192, 0.0182, 0.8119], ["O", 0.4261, 0.7139, 0.9089], ["Ti", 0.8101, 0.0613, 0.9292], ["Ti", 0.8471, 0.8395, 0.6689], ["N", 0.1295, 0.4873, 0.8764], ["O", 0.3874, 0.9399, 0.9107], ["O", 0.0972, 0.5592, 0.7079], ["O", 0.2458, 0.2725, 0.7109], ["O", 0.6818, 0.0232, 0.6985], ["O", 0.3719, 0.7171, 0.9623], ["O", 0.536, 0.4928, 0.6515], ["O", 0.3669, 0.1768, 0.9615], ["O", 0.8662, 0.6175, 0.7688], ["O", 0.801, 0.8133, 0.8619], ["Ta", 0.6704, 0.6437, 0.8424], ["O", 0.0124, 0.407, 0.819], ["Ti", 0.8508, 0.3581, 0.9386], ["Ti", 0.9933, 0.6916, 0.8009], ["Ti", 0.4135, 0.2506, 0.7075], ["O", 0.2752, 0.5364, 0.8103], ["O", 0.4464, 0.8131, 0.7949], ["O", 0.0239, 0.5465, 0.6507], ["O", 0.085, 0.8816, 0.8071], ["Ti", 0.4895, 0.8504, 0.9384], ["O", 0.2661, 0.3862, 0.9032], ["Ti", 0.1028, 0.4562, 0.7798], ["O", 0.6633, 0.8887, 0.9575], ["O", 0.5062, 0.0359, 0.6512], ["O", 0.2112, 0.3133, 0.96]]}, "definitions": "The barrier for holes is the channel's valence edge less the insulator's, and that for electrons is the insulator's conduction edge less the channel's. By our own rule, the glass's valence edge passes over one filled level for every 20 anions, which in oxides usually puts it 0.2 to 0.7 eV under the highest, and with nitrogen can put it further. Its conduction edge passes over up to as many empty levels that are spread over fewer than ten atoms.", "run_times": ["r²SCAN and HSE06 on the channel's crystal (4 atoms): 11 s on 16 vCPUs (Intel Xeon).", "melt, quench and vibrations of the glass with PET-MAD, 6 runs (106 atoms): 1,967 to 2,781 s each on 4 vCPUs (AMD EPYC).", "r²SCAN relaxation of the glass in the DFT code, 6 runs (106 atoms): 292 to 1,946 s each on 16 vCPUs (AMD EPYC, Intel Xeon).", "levels of the glass in the DFT code, once with HSE06 and twice with dielectric-dependent PBE0, 6 runs (106 atoms): 282 to 633 s each on 16 vCPUs (AMD EPYC, Intel Xeon).", "melt and quench of the insulator on the channel with PET-MAD, 10 runs (286 atoms): 1,204 to 2,540 s each on 16 vCPUs (AMD EPYC, Intel Xeon).", "r²SCAN relaxation of the stack in the DFT code, 10 runs (376 atoms): 294 to 1,005 s each on 16 vCPUs (AMD EPYC, Intel Xeon)."]}